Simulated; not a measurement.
{"formula": "CaCu2O4", "space_group": "I4_1/a", "property": "doping limits", "method": {"name": "r²SCAN supercells of the charged native defects, at one k-point, corrected for their size, and set against HSE06's band edges", "program": "VASP 6.6.1, with our DFT code for the band edges and the permittivity, and pydefect 0.10.1 for the correction", "known_error": "Where two crystals' limits differed by 0.75 eV or more, the one with the lower value had reached the higher measured carrier density in 26 of 26 p-type pairs, mostly against three oxides, and 36 of 47 n-type ones, and in wide gaps the limits can be too hopeful by 0.7 eV or more."}, "notes": ["The limits are from vacancies of Ca, Cu and O; interstitial Ca, Cu and O; the antisites O on Ca, O on Cu, Ca on O, Cu on O, Cu on Ca and Ca on Cu. Net charges are in brackets, with any spin. With its electrons paired, each is taken at its usual charges, or, if it has none, at growing charges of both signs, up to one that is too great for it, and beyond 4 only as far as its ions' full charges lead. Unpaired electrons are tried where one of those states has a level for them. A listed state needn't be the defect's stable one anywhere in the gap, and at a high charge may include carriers that the host traps beside it. The supercell has 84 atoms, and its images lie 10.2 Å apart. There, at one mean-value k-point, away from Γ, VASP relaxed 65 defect structures with PBEsol, and then, with r²SCAN, each defect's best at each charge that it held. A relaxation stops, often at its first step in the second functional, once it is predicted to gain under 4 meV more in the first or 8 meV in the second, and that gain is counted. One that runs out of steps may have up to 50 meV left. The size correction (after Kumagai and Oba) uses a static permittivity of 10.1 to 14.5 by axis.", "A limit is the Fermi level at which the first of these native defects costs nothing, and says nothing of whether a dopant dissolves or is shallow.", "The remaining notes are on the crystal's structure and ground state.", "In our tests on oxides and fluorides of Cu or Ag that is beyond divalent, the gap in r²SCAN was typically 45 to 65% narrower than HSE06's, which may itself be too wide."], "caution": "The crystal's structure or ground state is in some doubt; see the notes after the results.", "values": {"host_band_gap_eV": 2.27, "p_type_limit_above_valence_band_eV": 0.58, "n_type_limit_below_conduction_band_eV": -1.55, "growth_for_these_limits": "the one that needs the least gas"}, "structure": {"origin_choice": 2, "cell": {"a": 5.706, "c": 9.391}, "sites": [["Ca", "4a", 0, 0.25, 0.125], ["Cu", "8d", 0, 0, 0.5], ["O", "16f", 0.1423, 0.0246, 0.3257]], "relaxed_in": "r²SCAN", "starting_structure": "a calculated one from the Materials Project"}, "ground_state": {"method": "r²SCAN", "program": "our DFT code", "energy_above_hull_meV_per_atom": 0, "magnetic_order": "none"}, "notes_on_the_results": {"notes": ["Aligned by the mean electrostatic potential, HSE06's valence-band top lies 0.99 eV below r²SCAN's, and its conduction-band bottom 0.36 eV above r²SCAN's, whose gap is 0.91 eV with the supercell's settings. The chemical potentials are bounded by the crystal's competing phases, calculated in our DFT code with r²SCAN at 0 K, and by O₂ at 1000 K and 1 bar, with free energies from CODATA and the NIST-JANAF tables. Any lower form of its own formula is ignored.", "p-type limit: 0.58 eV, counted from the valence-band top into the gap. With the Fermi level there, the O vacancy (2+) costs nothing. This is with chemical potentials, counted from the elements at 0 K, of −5.58 eV for Ca, −0.70 eV for Cu and −0.88 eV for O, in equilibrium with solid CaCu₃O₄ from the Materials Project and solid Ca₂CuO₃ from the Materials Project. By these energies the crystal can't form from O₂ at 1000 K and 1 bar (−1.10 eV for O), so the growth that needs the least of that gas is taken, whether or not it is the best. For p-type doping it is usually the worst.", "In that growth, with the Fermi level at the valence-band top, the formation energies, in the order in which the donors would pin it, are −1.16 eV for the O vacancy (2+), −0.44 eV for the O vacancy (+, spin 1/2), −0.30 eV for interstitial Cu (2+, spin 1/2), 0.25 eV for Cu on O (3+), 0.77 eV for Ca on O (4+), 0.92 eV for Ca on O (3+, spin 1/2), 0.84 eV for Cu on O (2+, spin 1/2), 1.57 eV for Ca on O (2+, spin 1), 0.97 eV for Cu on Ca (+, spin 1), 2.07 eV for interstitial Ca (2+), 1.06 eV for interstitial Cu (+), 2.80 eV for O on Cu (2+, spin 1/2), 1.90 eV for Cu on O (+), 3.45 eV for Ca on O (+, spin 1/2), 3.59 eV for O on Cu (+, spin 1) and 6.64 eV for O on Ca (+, spin 3/2). Around the O vacancy (2+), its 2 nearest Cu (at first 1.83 Å away) move about 0.05 Å outwards.", "n-type limit: −1.55 eV, counted from the conduction-band bottom into the gap, and so inside the band. Only with the Fermi level there would the Cu vacancy (3−) cost nothing. This is in the same growth.", "In that growth, with the Fermi level at the conduction-band bottom, the formation energies, in the order in which the acceptors would pin it, are 4.65 eV for the Cu vacancy (3−), 3.68 eV for the Ca vacancy (2−), 2.08 eV for Ca on Cu (−), 4.34 eV for the Cu vacancy (2−, spin 1/2), 5.88 eV for O on Ca (2−), 4.65 eV for O on Cu (−), 5.31 eV for the Ca vacancy (−, spin 1/2) and 5.84 eV for O on Ca (−, spin 1/2). Where a defect costs more at a greater charge, by these energies it never takes that charge with the Fermi level in the gap. Around the Cu vacancy (3−), its 4 nearest O (at first 1.83 Å away) move about 0.2 Å outwards.", "Interstitial Cu (3+), O on Ca (2+), O on Cu (3+), Cu on O (5+), Cu on O (4+) and Cu on Ca (2+) are left out, since each doesn't hold that charge here, and takes electrons from the valence band or from distant atoms. Interstitial Ca (+), interstitial O (2−), interstitial O (−), O on Ca (4−), O on Ca (3−), O on Cu (3−), O on Cu (2−), Ca on O (2−), Ca on O (−) and Cu on O (−) are left out, since each doesn't hold that charge here, and gives electrons to the conduction band or to distant atoms. Whether a defect holds a charge was tested only in PBEsol or r²SCAN, so a state that is left out might be held with the Fermi level between r²SCAN's band edge and HSE06's. Both limits lie beyond r²SCAN's own band edges, so such a state could pin the Fermi level sooner. A hole or an electron in a wide orbital that is made of a band's own states is taken to move with that band's edge from r²SCAN to HSE06. The formation energies above include that change, which is 0.99 eV for O on Ca (+, spin 3/2), 0.36 eV for Ca on O (+, spin 1/2) and 0.99 eV for the Ca vacancy (−, spin 1/2). Far inside a band, a charge state that wasn't calculated can form first. So may one that the defect doesn't hold at the band's edge. Such a limit can therefore be too hopeful, by up to about 1 eV.", "The remaining notes are on the crystal's structure and ground state.", "Learned potentials relaxed some other structures of this formula and put them higher, and DFT didn't calculate them, so one may still be lower."]}, "run_times": {"this_property": ["Our DFT code, r²SCAN single point (14 atoms, 4×4×4 k-mesh): 4 s on 4 vCPUs (AMD EPYC 9R45).", "Our DFT code, HSE06 single point with band energies (14 atoms, 5×5×5 k-mesh, bands at 2 k-points): 71 s on 16 vCPUs (AMD EPYC).", "Our DFT code, r²SCAN single point with band energies (14 atoms, 5×5×5 k-mesh, bands at 4 k-points): 27 s on 4 vCPUs (AMD EPYC 7571).", "Our DFT code, r²SCAN DFPT Γ-point phonons, permittivity and Born charges with their ground state (14 atoms, 144 k-points, further k-points of its own for the field's response): 92 s on 16 vCPUs (AMD EPYC).", "pydefect, finite-size charge corrections, 95 runs: 1 to 4 s each on 4 vCPUs (AMD EPYC), summing to 5.2 min.", "Its runs, timed or not, include those on the perfect crystal, and any on an element, but not those behind its hull of competing phases."]}}